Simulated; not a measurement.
{"formula": "TiAg", "space_group": "P4/nmm", "property": "relaxed structure and ground state", "method": {"name": "r²SCAN+rVV10", "program": "dft", "in_general": "The crystal is relaxed with density functional theory in a plane-wave PAW code, using r²SCAN+rVV10, with spin. That is r²SCAN, a meta-GGA functional, with the nonlocal rVV10 term for dispersion forces. DFT starts from a learned potential's guess (PET-MAD or PET-OMat) where that lies near the starting structure, and from the starting structure too where the guess goes far. A few collinear magnetic orders are tried wherever a moment survives, and the relaxation keeps the starting symmetry unless such an order lowers it. All this is at 0 K, for perfectly ordered crystals, without zero-point energy, spin–orbit coupling or a Hubbard U."}, "values": {"volume_Å3_per_atom": 16.89, "density_g_per_cm3": 7.65, "formation_energy_eV_per_atom": -0.055, "cohesive_energy_eV_per_atom": 4.1, "band_gap_eV": 0.0, "magnetic_order": "none"}, "structure": {"origin_choice": 2, "cell": {"a": 2.886, "c": 8.111}, "sites": [["Ti", "2c", 0.25, 0.25, 0.1164], ["Ag", "2c", 0.25, 0.25, 0.6267]], "relaxed_in": "r²SCAN+rVV10", "starting_structure": "a calculated one from the Materials Project", "before_relaxation": {"space_group": "P4/nmm", "origin_choice": 2, "cell": {"a": 2.904, "c": 8.133}, "sites": [["Ti", "2c", 0.25, 0.25, 0.1165], ["Ag", "2c", 0.25, 0.25, 0.6267]]}}, "notes_on_the_results": {"notes": ["Relaxed TiAg: space group P4/nmm, 4 atoms in the primitive cell, 16.89 Å³ per atom, 7.65 g/cm³", "Neighbours: Ti has 8 Ti (4 at 2.78 and 4 at 2.89 Å) and 4 Ag at 2.92 Å [cuboctahedron]. Ag has 8 Ag (4 at 2.89 and 4 at 2.90 Å) and 4 Ti at 2.92 Å [cuboctahedron].", "Formation energy: −0.055 eV per atom, from ω-Ti (space group P6/mmm, lower in r²SCAN+rVV10 than its usual form) and fcc Ag (space group Fm-3m).", "Magnetism: no moments. No lower state came from starting with parallel spins.", "Band gap (r²SCAN+rVV10): none, so it is a metal. The density of states at the Fermi level, averaged over about 0.1 eV, is 0.32 per eV per atom."]}, "run_times": {"this_calculation": ["r²SCAN+rVV10 single point, 4 runs (4 atoms): from 4 s (432 k-points, light settings) to 7 s (432 k-points, spin-polarised, light settings) on 4 vCPUs (AMD EPYC), summing to 23 s.", "r²SCAN+rVV10 relaxation (4 atoms, 588 k-points, 7 steps): 10 s on 4 vCPUs (AMD EPYC).", "r²SCAN+rVV10 relaxation (4 atoms, 3,072 k-points, 6 steps): 11 s on 16 vCPUs (AMD EPYC).", "r²SCAN+rVV10 single point with band energies (4 atoms, 726 k-points, bands at 288 k-points): 16 s on 4 vCPUs (AMD EPYC).", "Together these used 6.2 vCPU-minutes."]}}